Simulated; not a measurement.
{"step": "Al(N(CH3)2)3* → Al(N(CH3)2)2* + N(CH3)2*", "face": "RuAl(100)", "about": "Part of a network of reactions for the thermal atomic layer deposition of RuAl on itself. The slab was cut from the crystal at rev-vdW-DF2's lattice (a = 2.993 Å), and is 8.8 Å thick, with its lowest 57% of atoms held and Al outermost. In rev-vdW-DF2 it had the lowest surface energy of 8 endings of 5 low-index faces that aren't polar, each in its smallest cell, at chemical potentials midway between those of the film's equilibria with its two neighbouring solids. In rev-vdW-DF2's tests of this slab with Cl, CO and an adatom, a finer k-mesh than the energies' moved an energy of adsorption by up to 0.02 eV (0.9%), a wider cell (where the site was the same) by 0.02 eV (0.9%), and more held layers by 0.02 eV (1.2%), where the percentages are of those energies' mean size.", "method": "Plane-wave PAW DFT in our DFT code. rev-vdW-DF2 made the structures and vibrations, from starts that learned potentials proposed, and r²SCAN+rVV10, optB88-vdW and RPBE are single points on those structures. optB88-vdW is close kin to rev-vdW-DF2, so their agreement shows little, and RPBE has no dispersion, so it binds large fragments too weakly. A star marks what is adsorbed. Each fragment is alone in its cell on a clean face, where a film that grows is crowded and rough. Energies are electronic, with no zero-point energy unless they say so. The slab is Al72Ru54, with its lowest 72 atoms held, in a cell of 1.61 nm² by 27.5 Å, with a dipole correction. Its k-mesh is 2×2 shifted for structures and 3×3 for energies, which are extrapolated from a Gaussian smearing of 0.2 eV. Each energy had a search for lower electronic states. rev-vdW-DF2's also tested for a magnet, and the other methods have spin only where it found one. Wavenumbers are with the slab held still, so by the reduced mass the stretch of a bond to one of its atoms is too low, by up to about half where that atom is much the lighter. Reactants and products are each at their lowest found, and apart, from runs that aren't among those timed here. For a metal complex that any cycle doses, a whole silane, H2, O2, O3 and N2O, that is only among the forms in which it lands from the gas. Free molecules and solids were relaxed in rev-vdW-DF2 too, in cells and meshes of their own, and each method has one cutoff for them and the slab. Atoms count as bonded within 1.22 times the sum of their covalent radii plus 0.1 Å, and hollows of different stacking aren't told apart.", "search": "The learned potential PET-MAD began 18 scans and 40 guesses with the bonds half made, and refined the lowest, which it also tried at 24 other places. Another learned potential climbed from 32 copies of the lowest tops. DFT tried 3 of the lowest paths, and a lower one may exist. Moves between sites and conformers are taken to be faster than the step. One calculator jumped between all these structures, which is the likely cause of any warning on its trajectory's energy.", "known_errors": ["Against 15 barriers of small molecules on Ru, Rh, Ir and NiAl, derived from measurements (three are those of functionals that match molecular beams, one of them RPBE), the mean absolute error was 0.41 eV (46% of the mean size) in rev-vdW-DF2, 0.50 (55%) in r²SCAN+rVV10, 0.35 (39%) in optB88-vdW and 0.16 (18%) in RPBE. On average rev-vdW-DF2 put the 7 from the gas 0.56 eV (77%) too low, the 5 splittings on the surface 0.29 eV (31%) too low and the 3 recombinations 0.28 eV (22%) too high. In rev-vdW-DF2, 29 differences between them of over 0.2 eV (0.87 on average) were 58% off, and 86% had the right sign. So rev-vdW-DF2 missed our pass mark (0.2 eV and 25%, with differences under 50% off and 85% right in sign). RPBE met it. Trends between faces are barely tested. No measured case had a halogen, a precursor or a large ligand, or was on Mo or a silicide.", "In all 26 whole reactions that were checked against tabulated enthalpies (of metal halides, carbonyls and RuO₄), all four methods put the way from the gaseous precursor to the film too far uphill, by a mean 1.6 to 1.9 eV a molecule (47% to 57% of the mean size). Their spread doesn't show this error, and how it's shared among the steps is unknown.", "A random 162 steps were searched again on PET-MAD alone, about three times as hard and from another seed. In rev-vdW-DF2 its top was over 0.1 eV lower (about 14% of a typical barrier) in 24, and that much higher in 11. Only 10 of the lower ones were converged saddles that lead to the products, and those were at most 0.5 eV lower.", "As a test of the program alone, VASP made r²SCAN+rVV10 single points on the same structures for 1099 steps of smaller fragments without spin. Its barriers differed from our DFT code's by a mean 0.004 eV (0.6% of their mean size), and by at most 0.03."], "outcome": "The top is a saddle that was converged on DFT's forces, with a negative curvature along its mode. DFT relaxations from its two sides gave the structures before and after it. Those could stop at 0.05 eV/Å, so either may be a shelf and no true minimum.", "top_above_the_reactants_eV": {"rev-vdW-DF2": 0.8, "r²SCAN+rVV10": 0.93, "optB88-vdW": 0.78, "RPBE": 0.64, "range": "0.29 eV, 37% of their mean size (0.15 eV without RPBE)"}, "top_above_the_free_molecule_eV": {"rev-vdW-DF2": -2.16, "r²SCAN+rVV10": -2.19, "optB88-vdW": -2.27, "RPBE": -0.51, "range": "1.76 eV, 99% of their mean size (0.11 eV without RPBE)", "signs": "agree"}, "reaction_energy_eV": {"rev-vdW-DF2": 0.3, "r²SCAN+rVV10": 0.52, "optB88-vdW": 0.36, "RPBE": 0.12, "range": "0.40 eV, 123% of their mean size (0.22 eV without RPBE)", "signs": "agree"}, "rates": {"about": "By transition-state theory, at kT/h over the highest in free energy of the top and the two sides, with no tunnelling, diffusion or count of equivalent paths. Where two fragments meet, a constant is per site, and is to be multiplied by both coverages. The adsorbate's atoms vibrate harmonically on a rigid slab, with imaginary modes and those under 50 cm⁻¹ raised to that, which understates the entropy of what is loosely bound.", "°C": [200, 300, 400], "forward": {"rev-vdW-DF2_zero_point_change_to_the_top_eV": -0.05, "rev-vdW-DF2_prefactor_over_the_top_at_300_°C_per_s": "1.3e+13", "log10_rate_constant_per_s": {"rev-vdW-DF2": [5.1, 6.5, 7.5], "r²SCAN+rVV10": [3.7, 5.4, 6.6], "optB88-vdW": [5.2, 6.6, 7.6], "RPBE": [6.7, 7.9, 8.7], "range": [3.0, 2.5, 2.1], "range_without_RPBE": [1.5, 1.2, 1.0]}}, "backward": {"rev-vdW-DF2_zero_point_change_to_the_top_eV": -0.02, "rev-vdW-DF2_prefactor_over_the_top_at_300_°C_per_s": "1.3e+13", "log10_rate_constant_per_s": {"rev-vdW-DF2": [8.1, 9.0, 9.6], "r²SCAN+rVV10": [8.9, 9.7, 10.2], "optB88-vdW": [8.8, 9.6, 10.1], "RPBE": [7.9, 8.8, 9.5], "range": [1.0, 0.9, 0.7], "range_without_RPBE": [0.8, 0.7, 0.6]}}, "from_the_gas": {"about": "Of an ideal gas that is trapped at every collision, and then either leaves or takes this step, on 15 sites a nm².", "collisions_per_site_and_s_at_10_Pa": [6400.0, 5800.0, 5400.0], "log10_chance_per_collision": {"rev-vdW-DF2": [0.0, 0.0, 0.0], "r²SCAN+rVV10": [0.0, 0.0, 0.0], "optB88-vdW": [0.0, 0.0, 0.0], "RPBE": [-1.6, -2.5, -3.0], "range": [1.6, 2.5, 3.0], "range_without_RPBE": [0.0, 0.0, 0.0]}}}, "in_rev-vdW-DF2": {"apart": {"Al(N(CH3)2)3*": "Al to 4 Al and 1 Ru; N to 1 Al (×2)", "Al(N(CH3)2)2*": "Al to 4 Al and 1 Ru; N to 1 Al (×2)", "N(CH3)2*": "N to 2 Al"}, "along_the_path": {"before": {"eV_against_the_top_on_the_structures_mesh": -0.78, "parting_Al1–N15_Å": 2.01, "bonded": "Al to 4 Al and 1 Ru; N to 1 Al (×2)"}, "top": {"eV_against_the_top_on_the_structures_mesh": 0.0, "parting_Al1–N15_Å": 3.14, "bonded": "Al to 4 Al and 1 Ru; N to 1 Al (×2)"}, "after": {"eV_against_the_top_on_the_structures_mesh": -0.28, "parting_Al1–N15_Å": 3.75, "bonded": "Al to 4 Al and 1 Ru; N to 2 Al; N to 1 Al"}}, "at_the_top": {"bonds_to_the_slab_Å": {"Al1–Ru(s)": [2.46], "Al1–Al(s)": [2.67, 2.83, 2.86, 3.03], "N15–Al(s)": [1.94], "N24–Al(s)": [2.04]}, "own_bonds_Å": {"Al1–N6": 1.82, "C2–N6": 1.45, "N6–C7": 1.45, "C11–N15": 1.46, "N15–C16": 1.45, "Al1–N24": 1.97, "C20–N24": 1.47, "N24–C25": 1.48}, "bader_charge_e": -0.53, "bader_charges_e": {"Al1": 2.04, "C2": 0.34, "N6": -1.38, "C7": 0.35, "C11": 0.33, "N15": -1.36, "C16": 0.33, "C20": 0.3, "N24": -1.48, "C25": 0.3}, "work_function_eV": {"clean": 3.39, "with_it": 3.11}, "d_band_centre_of_the_bonded_atoms_when_clean_eV": -1.23, "largest_move_of_a_slab_atom_Å": 0.6, "wavenumbers_cm-1": "137i 65 76 81 93 100 138 146 150 163 185 201 211 214 234 235 242 254 257 262 273 280 288 314 365 389 454 477 502 621 899 920 968 1024 1028 1046 1067 1072 1076 1102 1111 1120 1123 1132 1150 1201 1209 1246 1374 1379 1387 1396 1399 1405 1405 1413 1414 1416 1423 1427 1434 1441 1445 1450 1454 1464 2832 2836 2839 2851 2854 2860 2867 2868 2877 2900 2914 2918 2929 2941 2947 2992 3014 3025", "structure_Å": "Al1 0.00 0.00 1.80; C2 2.24 1.05 3.32; H3 2.59 1.29 2.31; H4 2.96 0.34 3.78; H5 2.29 1.99 3.91; N6 0.89 0.53 3.30; C7 0.40 0.34 4.65; H8 1.09 -0.30 5.24; H9 0.30 1.30 5.19; H10 -0.58 -0.16 4.65; C11 1.98 -2.53 2.87; H12 2.63 -3.38 3.18; H13 2.60 -1.83 2.29; H14 1.66 -2.01 3.79; N15 0.85 -3.01 2.08; C16 0.08 -3.94 2.88; H17 -0.75 -4.38 2.30; H18 -0.36 -3.46 3.78; H19 0.70 -4.79 3.24; C20 -2.47 -1.28 2.91; H21 -2.05 -2.19 2.45; H22 -3.57 -1.31 2.80; H23 -2.24 -1.30 3.99; N24 -1.91 -0.08 2.26; C25 -2.46 1.11 2.93; H26 -2.01 2.03 2.51; H27 -2.26 1.10 4.02; H28 -3.56 1.17 2.79; Ru(s) 0.16 -0.11 -0.65; Al(s) 0.18 2.21 0.05; Al(s) 2.45 -0.10 0.02; Al(s) -2.16 -0.08 0.24; Al(s) 0.29 -2.42 0.31"}}, "notes": ["Whatever has over nine atoms other than H is in a wider cell than the rest. Each energy is taken against its own cell's clean slab."], "run_times": ["a search for a fragment's poses with the learned potential PET-MAD (154 atoms): 1,726 s on 16 vCPUs (AMD EPYC).", "a search for a step's saddles with the learned potential PET-MAD (154 atoms): 1,851 s on 16 vCPUs (AMD EPYC).", "rev-vdW-DF2 search for a saddle and its ends in our DFT code, with the learned potential PET-MAD choosing the steps, 2 runs (154 atoms): 693 to 3,825 s each on 16 vCPUs (AMD EPYC).", "rev-vdW-DF2 relaxation of a slab in our DFT code (126 atoms): 84 s on 16 vCPUs (AMD EPYC).", "rev-vdW-DF2 single point on a slab in our DFT code, with a search for lower electronic states, 3 runs (126 to 154 atoms): 52 to 442 s each on 16 vCPUs (AMD EPYC).", "r²SCAN+rVV10 single point on a slab in our DFT code, with a search for lower electronic states, 2 runs (126 to 154 atoms): 325 to 345 s each on 16 vCPUs (AMD EPYC).", "optB88-vdW single point on a slab in our DFT code, with a search for lower electronic states, 2 runs (126 to 154 atoms): 91 to 158 s each on 16 vCPUs (AMD EPYC).", "RPBE single point on a slab in our DFT code, with a search for lower electronic states, 2 runs (126 to 154 atoms): 63 to 76 s each on 16 vCPUs (AMD EPYC).", "searches for saddles and their ends with a learned potential, and not DFT (154 atoms): 34 s on one shared H100.", "rev-vdW-DF2 force constants of an adsorbate by finite differences in our DFT code, 5 runs (154 atoms): 868 to 1,484 s each on 16 vCPUs (AMD EPYC)."]}